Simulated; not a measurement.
{"formula": "GdVO4", "space_group": "I4_1/amd", "property": "the elastic constants, and the bulk, shear and Young's moduli, in a hybrid", "method": {"name": "small strains in a hybrid, starting from the crystal as relaxed in HSEsol", "program": "dft", "run_in": "HSEsol", "as_run": ["The DFT code strained the relaxed crystal in HSEsol. Its stresses aren't corrected for its coarse k-mesh, since we make no such correction for a magnetic insulator."], "in_general": "The crystal is strained slightly along each independent direction, in the hybrid that relaxed it and its own magnetic order. Each cell's atoms are relaxed on a coarse k-mesh, and r²SCAN's change of stress on a fine one corrects for that, except in a magnetic or correlated insulator, or where a strain nearly closes r²SCAN's gap. The moduli are Hill's means at 0 K. The DFT code relaxes the crystal and each strained cell's atoms, and gives the stresses. Our own scripts combine them and fit the constants."}, "notes": ["The DFT code strained the relaxed crystal in HSEsol. Its stresses aren't corrected for its coarse k-mesh, since we make no such correction for a magnetic insulator."], "caution": "Some of these results are doubtful; see the notes after them.", "values": {"bulk_modulus_in_GPa": 141, "shear_modulus_in_GPa": 51, "Young's_modulus_in_GPa": 136}, "structure": {"origin_choice": 2, "cell": {"a": 7.159, "c": 6.274}, "sites": [["Gd", "4a", 0, 0.75, 0.125], ["V", "4b", 0, 0.25, 0.375], ["O", "16h", 0, 0.0684, 0.2034]], "relaxed_in": "HSEsol", "starting_structure": "a measured one from the Crystallography Open Database"}, "notes_on_the_results": {"notes": ["Elastic constants in GPa (atoms relaxed under strains of about 1%, x along a and y in the plane of a and b): C₁₁ = 252, C₁₂ = 46.9, C₁₃ = 89.2, C₃₃ = 337, C₄₄ = 47.6, C₆₆ = 14.8.", "A polycrystal, by Hill's mean: bulk modulus 141 GPa, shear modulus 50.8 GPa, Young's modulus 136 GPa, Poisson's ratio 0.34. The crystal is so anisotropic that the mean is only a rough guide, since Reuss's and Voigt's bounds put the shear modulus between 38.6 and 63.0 GPa."]}, "run_times": {"this_calculation": ["HSEsol relaxation in a fixed cell for the elastic constants, 5 runs (12 atoms, 3×3×3 k-mesh, spin-polarised): from 64 s (2 steps) to 5.0 min (8 steps) on 16 vCPUs, summing to 16 min."]}}